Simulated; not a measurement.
{"formula": "La3Ag2Al7", "space_group": "R-3m", "property": "relaxed structure and formation energy", "method": {"name": "r²SCAN", "program": "dft", "known_error": "On alloys and other crystals with few anions or none in our tests, it missed measured formation enthalpies by 0.05 eV per atom and volumes by 1.5% on average. Its competing phases and elements may have used any of our builds. Put on one zero, their energies agreed within 0.13 meV per atom in nine of ten, but about one magnetic run in fifty ended in another state."}, "notes": ["A learned potential took the relaxation's first steps, and DFT finished it. No distortion of lower symmetry was looked for, except any that an order of spins or orbitals brings, so the crystal may be unstable against one.", "The hull is built from a list of measured and predicted phases of these elements, in the same method. Most of those were relaxed by a learned potential and then loosely by DFT, which in a few left the potential's cell as it was.", "In our tests the cohesive energies of 22 transition metals missed by 0.4 eV per atom on average, and a compound carries its elements' errors in proportion.", "The states at the Fermi level are averaged over about 0.1 eV.", "A label such as La1 counts that element's sites, in the structure's order.", "The formation energy is relative to double hcp La, fcc Ag and fcc Al.", "Our list of phases has no other structure of this formula, so none was compared."], "structure": {"cell": {"a": 5.7, "c": 27.055}, "sites": [["La", "3a", 0, 0, 0], ["La", "6c", 0, 0, 0.1426], ["Ag", "6c", 0, 0, 0.3362], ["Al", "3b", 0, 0, 0.5], ["Al", "18h", 0.1629, 0.8371, 0.2522]], "relaxed_in": "r²SCAN", "before_relaxation": {"source": "a calculated one from the Open Quantum Materials Database", "space_group": "R-3m", "cell": {"a": 5.714, "c": 27.018}, "sites": [["La", "3a", 0, 0, 0], ["La", "6c", 0, 0, 0.1421], ["Ag", "6c", 0, 0, 0.3363], ["Al", "3b", 0, 0, 0.5], ["Al", "18h", 0.1626, 0.8374, 0.2515]]}}, "values": {"formation_energy_eV_per_atom": -0.496, "energy_above_hull_meV_per_atom": 0, "cohesive_energy_eV_per_atom": 4.05, "band_gap_eV": 0.0, "states_at_fermi_level_per_eV_per_atom": 0.41, "unenhanced_sommerfeld_coefficient_mJ_per_K2_per_mol_of_atoms": 0.97, "density_g_per_cm3": 5.38, "volume_Å3_per_atom": 21.14, "magnetic_order": "none", "dimensions_of_bonding": 3, "is_polar": false, "nearest_neighbours_Å": {"Ag–Al": 2.7, "Al–Al": 2.79, "La–Ag": 3.29, "La–Al": 3.3}, "neighbours": {"La1": "6 Ag at 3.29 Å, 12 Al at 3.60 Å and 2 La at 3.86 Å", "La2": "12 Al (6 at 3.30, 3 at 3.35 and 3 at 3.37 Å) and 4 La (3 at 3.54 and 1 at 3.86 Å)", "Ag": "6 Al (3 at 2.70 and 3 at 2.78 Å), 3 La at 3.29 Å and 3 Ag at 3.29 Å", "Al1": "6 Al at 2.86 Å and 6 La at 3.35 Å [icosahedron]", "Al2": "2 Ag at 2.70 and 2.78 Å, 5 Al (2 at 2.79, 1 at 2.86 and 2 at 2.91 Å) and 5 La (2 at 3.30, 1 at 3.37 and 2 at 3.60 Å) [icosahedron]"}, "lowest_mixture_of_other_formulas": [{"formula": "LaAgAl3", "space_group": "Cmcm", "share_of_atoms": 0.625, "formation_energy_eV_per_atom": -0.469, "structure_is_from": "Alexandria"}, {"formula": "LaAl2", "space_group": "Fd-3m", "share_of_atoms": 0.25, "formation_energy_eV_per_atom": -0.541, "structure_is_from": "the Materials Project"}, {"formula": "LaAgAl", "space_group": "Imm2", "share_of_atoms": 0.125, "formation_energy_eV_per_atom": -0.439, "structure_is_by_analogy": true}], "energy_above_that_mixture_meV_per_atom": -12}, "notes_on_the_results": {"notes": ["The relaxed crystal is itself among the listed phases, one built by analogy with a form of Gd₃Ag₂Al₇.", "No lower state came from starting with parallel or opposed spins."]}, "run_times": {"relaxation_and_ground_state": ["The learned potential PET-MAD, first guess at the structure, which DFT may not use (12 atoms): 11 s on 4 vCPUs (Intel Xeon).", "r²SCAN single point, 9 runs (12 atoms): from 9 s (196 k-points, light settings) to 25 s (196 k-points, spin-polarised, light settings) on 4 vCPUs (AMD EPYC), summing to 2.5 min.", "r²SCAN single point, 3 runs (24 atoms, spin-polarised, light settings): from 13 s (98 k-points) to 20 s (100 k-points) on 16 vCPUs (AMD EPYC), summing to 47 s.", "r²SCAN relaxation, 2 runs (12 atoms): 9 s (196 k-points, 6 steps) and 10 s (392 k-points, 4 steps) on 16 vCPUs (AMD EPYC).", "r²SCAN single point with band energies (12 atoms, 196 k-points, bands at 98 k-points): 10 s on 16 vCPUs (AMD EPYC).", "Together these used 31 vCPU-minutes."]}}